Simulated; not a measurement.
{"formula": "NbMo2Se4S2", "space_group": "R3m", "property": "Bader charges", "method": {"name": "r²SCAN+rVV10, with Bader's analysis of the density", "program": "our DFT code", "known_error": "In our tests on over 100 crystals, our DFT code's and VASP's mean charges of an element differed by 0.01 e in the median, and by about 0.3 e at most, in perchlorates, where our DFT code's match a calculation with all the electrons."}, "notes": ["A Bader charge is not an oxidation state: in a salt it's usually smaller, and in an alloy it also counts how the atoms share the space.", "Our own script averages the atoms' charges, and gives any maximum of the density on a bond between two like atoms of a non-metal or metalloid to those atoms."], "caution": "Some of these results are doubtful; see the notes after them.", "values": {"mean_charges_e": null}, "structure": {"cell": {"a": 3.321, "c": 57.361}, "sites": [["Nb", "3a", 0, 0, 0], ["Mo", "3a", 0, 0, 0.223], ["Mo", "3a", 0, 0, 0.7766], ["Se", "3a", 0, 0, 0.0812], ["Se", "3a", 0, 0, 0.1387], ["Se", "3a", 0, 0, 0.8609], ["Se", "3a", 0, 0, 0.9185], ["S", "3a", 0, 0, 0.306], ["S", "3a", 0, 0, 0.3606]], "relaxed_in": "r²SCAN+rVV10", "starting_structure": "a calculated one from the Alexandria database"}, "ground_state": {"method": "r²SCAN+rVV10", "program": "our DFT code", "energy_above_hull_meV_per_atom": 6, "magnetic_order": "antiferromagnetic", "kind_of_order_is_decided_in_this_method": false}, "notes_on_the_results": {"notes": ["A run for this analysis departs from the ground state's: a moment differs by 0.41 μB. So one of the two isn't converged, or they are in different states. For that reason its figures, which follow, don't count as the crystal's values.", "Bader charges, in e, as each element's mean: Nb +1.71, Mo +1.07, Se −0.52 and S −0.89.", "The atoms' regions have mean volumes, in Å³, of: Nb 12.5, Mo 13.9, Se 24.0 and S 23.2.", "The remaining notes are on the crystal's structure and ground state.", "The crystal's relaxation began in space group P3m1 with 9 atoms in the primitive cell, and didn't keep that symmetry.", "The magnetic order is undecided, since the lowest states are too close to rank with confidence. DFT often gives a metal weak moments that the real one lacks, so this one's may not be real."]}, "run_times": {"this_property": ["Our DFT code, r²SCAN+rVV10 single point with Bader charges, 2 runs (18 atoms, 288 k-points, spin-polarised): 2.6 to 2.9 min each on 16 vCPUs (AMD EPYC)."]}}